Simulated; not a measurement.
{"formula": "Sr2PtO3", "space_group": "Immm", "property": "refractive index and optical absorption", "method": {"name": "r²SCAN by independent particles, moved to HSE06's gap, without excitons, local fields, phonons or spin–orbit coupling", "program": "dft", "known_error": "In our tests on 54 crystals with direct gaps over 1.2 eV, it missed the refractive index measured below the gap by 3% on average, while Abbe numbers were about a quarter too high, and absorption near the edge was often only half the measured."}, "notes": ["The onsets share the error of HSE06's gap. We have no test on such crystals, and in our tests on nine compounds of Pd, Pt or Ir without moments, none an oxide, fluoride or chloride, HSE06 missed the measured gap by 0.3 eV on average, either way.", "Coordinates of k are in the reciprocal axes of the conventional cell."], "caution": "Some of these results are doubtful; see the notes after them.", "values": {"refractive_index_at_long_wavelengths": 2.15, "electronic_permittivity": 4.63, "refractive_index_at_589_nm": 2.24, "refractive_index_at_589_nm_by_polarisation": {"along a": 2.22, "along b": 2.24, "along c": 2.24}, "birefringence_at_long_wavelengths": 0.037, "birefringence_at_589_nm": 0.02, "abbe_number": null, "onset_of_direct_absorption_at_1_per_μm_eV": 3.22, "onset_above_band_gap_eV": 1.15, "onset_of_direct_absorption_at_10_per_μm_eV": 3.94, "direct_absorption_at_589_nm_per_μm": 0, "efficiency_of_an_ideal_solar_cell_0.5_μm_thick_by_direct_absorption_percent": 2.0}, "structure": {"cell": {"a": 3.579, "b": 4.001, "c": 12.78}, "sites": [["Sr", "4i", 0, 0, 0.3532], ["Pt", "2a", 0, 0, 0], ["O", "2d", 0.5, 0, 0.5], ["O", "4i", 0, 0, 0.1611]], "relaxed_in": "r²SCAN", "starting_structure": "a calculated one from the Alexandria database"}, "ground_state": {"method": "r²SCAN", "program": "dft", "energy_above_hull_meV_per_atom": 22, "magnetic_order": "none"}, "notes_on_the_results": {"notes": ["Every transition is moved up by 1.30 eV, which makes the least direct gap 2.55 eV, as in HSE06. The band gap in HSE06 is 2.06 eV, and without phonons nothing is absorbed between the two.", "The transition across r²SCAN's least direct gap, at the zone-boundary point k = (0, 0, 1), is forbidden or nearly so: its Kane energy 2|p|²/m is under 0.01 eV. No transition at that point up to 3.0 eV higher has a mean Kane energy of 1 eV.", "Direct absorption that is under 1 per μm, but can still matter in a thick piece, begins at the least direct gap of 2.55 eV.", "Some polarisation reaches 1 per μm at 3.20 eV, and at 3.64 eV all of them do, a spread of 0.44 eV. By axis, it is first reached at 3.64 eV along a, 3.20 eV along b and 3.22 eV along c.", "Up to 10 eV, the mean ε₂, smoothed by 0.1 eV, has peaks of 3.2 at 5.0 eV and 6.6 at 8.1 eV.", "The mean index rises by 0.0730 from 656 to 486 nm, for an Abbe number of 16.9, which doesn't count, since the crystal absorbs at or near those wavelengths.", "Sunlight (AM1.5G) offers 13.2 mA/cm² above the band gap of 2.06 eV, of which a film 500 nm thick on a mirror, with no reflection at its front, absorbs 1.3 by direct transitions. With only the radiative loss of a perfect absorber with that gap, a film's efficiency would be 2.0%. With so indirect a gap a real film also absorbs with a phonon's help, as silicon does, and could be far more efficient. That is as uncertain as the absorption near the edge.", "The shift exceeds the gap that it corrects, so the strength of the absorption near the edge is uncertain. If p, d or f levels of Pt form a band edge, spin–orbit coupling mixes them, which can brighten a weak or forbidden transition, though not one that parity forbids, and can shrink the spread between polarisations.", "Spin–orbit coupling, which is left out, narrows the least direct gap by 0.29 eV, and may move the onsets by as much.", "The remaining notes are on the crystal's structure and ground state.", "In our tests on compounds of Rh, Ir, Pd, Pt or Au with oxygen or a halogen, so narrow a gap in r²SCAN was typically 45 to 65% narrower than HSE06's, which may itself be too wide."]}, "run_times": {"this_property": ["HSE06 single point with band energies (6 atoms, 243 k-points, bands at 6 k-points): 14 s on 16 vCPUs (AMD EPYC).", "r²SCAN single point with independent-particle optics (6 atoms, 392 k-points, 196-point k-mesh for the optics, 63 bands, k·p interpolation between the k-points): 41 s on 4 vCPUs (AMD EPYC).", "r²SCAN single point with independent-particle optics (6 atoms, 392 k-points, 1 k-point for the optics, 24 empty bands): 10 s on 4 vCPUs (AMD EPYC).", "Together these used 7.1 vCPU-minutes."]}}